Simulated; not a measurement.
{"formula": "KCa4(BO3)3", "space_group": "Ama2", "property": "second-order optical susceptibility", "method": {"name": "r²SCAN perturbation theory to third order, for the electrons at low frequency with the ions held", "program": "The DFT code, with our own scripts for the figures over directions", "known_error": "In our tests on 17 crystals with gaps over 1.5 eV in r²SCAN, a main entry was typically 15% from the one measured with infrared light and at worst 3 times it, in NaNO₂, and small entries were far rougher."}, "notes": ["The response has local fields but no excitons, and keeps r²SCAN's own gap, which is about 5.4 eV on its k-mesh, though a mesh can miss the band edges.", "d is half of χ⁽²⁾, in Voigt's notation with x, y and z along a, b and c. Symmetry, and Kleinman's at low frequency, gives the entries that aren't listed, and all change sign in the inverted crystal.", "A powder's d is Kurtz and Perry's root mean square over orientations, which ignores phase matching. The largest d is a size, without its sign.", "Miller's ratio is the powder's d over the cube of the mean linear susceptibility.", "The remaining notes are on the crystal's structure and ground state.", "The gap in r²SCAN is typically 20 to 30% too narrow, by our tests."], "structure": {"cell": {"a": 10.602, "b": 11.477, "c": 6.508}, "sites": [["K", "4b", 0.25, 0.0812, 0.0005], ["Ca", "4a", 0, 0, 0.469], ["Ca", "4b", 0.25, 0.3468, 0.2413], ["Ca", "8c", 0.0288, 0.2866, 0.6102], ["B", "4a", 0, 0, 0.8963], ["B", "4b", 0.25, 0.1211, 0.4438], ["B", "4b", 0.25, 0.3267, 0.8184], ["O", "4a", 0, 0, 0.1063], ["O", "4b", 0.25, 0.0342, 0.586], ["O", "4b", 0.25, 0.3523, 0.6134], ["O", "8c", 0.0264, 0.3983, 0.2909], ["O", "8c", 0.1376, 0.1657, 0.3636], ["O", "8c", 0.1379, 0.3087, 0.924]], "relaxed_in": "r²SCAN", "starting_structure": "a measured one from the Crystallography Open Database"}, "values": {"powder_d_pm_per_V": 0.41, "largest_d_with_pump_and_harmonic_polarised_alike_pm_per_V": 0.66, "light_polarised_for_that_d": "at θ = 58° from z and φ = 90° from x", "d_pm_per_V": {"d32": -0.61, "d33": 0.29, "d31": 0.27}, "refractive_indices_for_light_polarised": {"along a": 1.721, "along b": 1.715, "along c": 1.753}, "miller_ratio_pm_per_V": 0.052}, "ground_state": {"method": "r²SCAN", "program": "dft", "energy_above_hull_meV_per_atom": 0, "magnetic_order": "none"}, "run_times": {"this_property": ["r²SCAN DFPT Raman tensors and χ⁽²⁾ with their ground state (34 atoms, 18 k-points, further k-points of its own for the field's response): 2.4 min on 16 vCPUs (Intel Xeon)."]}}